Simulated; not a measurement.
{"formula": "Co2(PO4)(OH)", "space_group": "Pnnm", "property": "Bader charges", "method": {"name": "r²SCAN+U (U = 2.3 eV on Co), with Bader's analysis of the density", "program": "our DFT code", "known_error": "In our tests on over 100 crystals, our DFT code's and VASP's mean charges of an element differed by 0.01 e in the median, and by about 0.3 e at most, in perchlorates, where our DFT code's match a calculation with all the electrons."}, "notes": ["Sites are numbered by element in the order of the structure's list, and are given only where an element's atoms differ by 0.05 e or more.", "A Bader charge is not an oxidation state: in a salt it's usually smaller, and in an alloy it also counts how the atoms share the space.", "Our own script averages the atoms' charges, and gives any maximum of the density on a bond between two like atoms of a non-metal or metalloid to those atoms.", "The remaining notes are on the crystal's structure and ground state.", "In our tests on oxides, the gap in r²SCAN with a U missed measured ones by 0.5 eV on average, and was about as often too wide as too narrow.", "r²SCAN+U can choose the wrong magnetic order, or give one to a crystal that really has none."], "structure": {"cell": {"a": 8.111, "b": 8.336, "c": 5.983}, "sites": [["Co", "4e", 0, 0, 0.2458], ["Co", "4g", 0.1398, 0.3712, 0], ["H", "4g", 0.2263, 0.0833, 0], ["P", "4g", 0.2472, 0.7418, 0], ["O", "4g", 0.1088, 0.6139, 0], ["O", "4g", 0.1154, 0.1251, 0], ["O", "4g", 0.4119, 0.6479, 0], ["O", "8h", 0.2312, 0.849, 0.2091]], "relaxed_in": "r²SCAN+U (U = 2.3 eV on Co)", "starting_structure": "a calculated one from the Materials Project"}, "values": {"mean_charges_e": {"Co": 1.45, "H": 0.59, "P": 3.87, "O": -1.47}, "charges_of_unlike_sites_e": {"O1": -1.52, "O2": -1.25, "O3": -1.53, "O4": -1.53}, "mean_basin_volumes_Å3": {"Co": 10.0, "H": 2.9, "P": 2.8, "O": 14.3}}, "ground_state": {"method": "r²SCAN+U", "program": "our DFT code", "energy_above_hull_meV_per_atom": 0, "magnetic_order": "antiferromagnetic"}, "notes_on_the_results": {"notes": ["The basins leave out 4% of the cell, where the density is under 0.001 electrons per bohr³."]}, "run_times": {"this_property": ["Our DFT code, r²SCAN+U single point with Bader charges (36 atoms, 120 k-points, spin-polarised): 79 s on 16 vCPUs (AMD EPYC)."]}}